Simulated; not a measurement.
{"formula": "NaBr", "space_group": "Fm-3m", "property": "the elastic constants, and the bulk, shear and Young's moduli", "method": {"name": "small strains, starting from the crystal as relaxed in OFR2", "program": "VASP 6.6.1", "run_in": "OFR2", "as_run": ["VASP strained the relaxed crystal, in OFR2."], "in_general": "The cell is strained slightly along each independent direction, its atoms are relaxed, and the elastic constants are read from the stresses, in the ground state's own method and magnetic order. The moduli are Hill's means for a dense polycrystal at 0 K. They say how a perfect crystal gives at first, and nothing of when it yields or breaks. Our DFT code, VASP or ABINIT gives the forces and stresses, and our own scripts fit the constants to them. Outside our DFT code they also relax the atoms, and they correct VASP's stress for its cutoff."}, "notes": ["VASP strained the relaxed crystal, in OFR2."], "structure": {"cell": {"a": 5.864}, "sites": [["Na", "4a", 0, 0, 0], ["Br", "4b", 0.5, 0.5, 0.5]], "relaxed_in": "OFR2", "starting_structure": "a measured one from the Crystallography Open Database"}, "values": {"bulk_modulus_in_GPa": 25, "shear_modulus_in_GPa": 14, "Young's_modulus_in_GPa": 36}, "notes_on_the_results": {"notes": ["Elastic constants in GPa (atoms relaxed under strains of about 1%): C₁₁ = 53.3, C₁₂ = 10.4, C₄₄ = 11.0.", "A polycrystal, by Hill's mean: bulk modulus 24.7 GPa, shear modulus 14.4 GPa, Young's modulus 36.2 GPa, Poisson's ratio 0.26."]}, "run_times": {"this_calculation": ["The learned potential PET-OMat, finite-difference Hessian to precondition DFT's relaxation, 2 runs (2 atoms): 1 s each on 4 vCPUs (AMD EPYC).", "VASP, OFR2 relaxation in a fixed cell for the elastic constants, 2 runs (2 atoms, 7×7×7 k-mesh, 1 step): 61 to 71 s each on 4 vCPUs (AMD EPYC).", "Together these used 8.9 vCPU-minutes."]}}